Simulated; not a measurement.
{"formula": "K2HgO2", "space_group": "I4/mmm", "property": "spin–orbit splittings at the band edges", "method": {"name": "r²SCAN with spin–orbit coupling", "program": "dft", "known_error": "In our tests on 11 semiconductors with no atom heavier than tellurium, r²SCAN's split-off energies were typically 5% under the measured ones (in Carrier and Wei, arXiv:cond-mat/0403409), while its gaps are usually too narrow, and its spin splittings have had only one test against measurement (Sakano et al., arXiv:1205.3005)."}, "notes": ["The bands, and so the gap, were made self-consistent with spin–orbit coupling, with no atom moved.", "The crystal has an inversion, which with time reversal keeps every level twofold, so no band's spins are split.", "Coordinates of k are in the reciprocal axes of the conventional cell.", "The remaining notes are on the crystal's structure and ground state.", "The gap in r²SCAN is typically 20 to 30% too narrow, by our tests."], "structure": {"cell": {"a": 3.899, "c": 13.957}, "sites": [["K", "4e", 0, 0, 0.3301], ["Hg", "2a", 0, 0, 0], ["O", "4e", 0, 0, 0.141]], "relaxed_in": "r²SCAN", "starting_structure": "a measured one from the Crystallography Open Database"}, "values": {"r²SCAN_gap_without_the_coupling_eV": 2.49, "r²SCAN_gap_with_the_coupling_eV": 2.4, "valence_top_at": "Γ", "conduction_bottom_at": "near k = (0.48, 0, 0.02)", "valence_spin_splitting_meV": 0, "valence_spin_splitting_coefficient_α_eV_Å": 0, "conduction_spin_splitting_meV": 0, "conduction_spin_splitting_coefficient_α_eV_Å": 0}, "ground_state": {"method": "r²SCAN", "program": "dft", "energy_above_hull_meV_per_atom": 0, "magnetic_order": "none"}, "notes_on_the_results": {"notes": ["Without the coupling, neither edge is a threefold level that lies clear of the other bands, so no split-off energy is given."]}, "run_times": {"this_property": ["r²SCAN+SOC single point with band energies (5 atoms, 100 k-points, with a search for the band edges over many further k-points): 6 s on 16 vCPUs (AMD EPYC)."]}}